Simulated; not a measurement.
{"formula": "CoF2", "space_group": "P4_2/mnm", "property": "lattice thermal conductivity", "of": {"temperature_K": 300}, "method": {"name": "the phonons' Boltzmann equation with three-phonon, four-phonon and isotope scattering but none by spins, and wave-like tunnelling between branches, on forces from r²SCAN+U", "program": "The DFT code, phono3py 4.13 and FourPhonon 1.3, with our own scripts for the force constants", "known_error": "In our test of r²SCAN near 300 K on 44 crystals that are bonded in three dimensions, it lay typically 13% above single crystals' measured values and 50% above polycrystals', and one in ten was off by a factor of 2. None of those was a metal or a magnet, or held hydrogen."}, "notes": ["The conductivity is a mean over directions, for the perfect lattice as it is at 0 K, whether or not that survives to this temperature.", "The force constants were fitted to the forces in 108 randomly displaced supercells, with Born charges found by perturbation theory with PBEsol+U, on the crystal as relaxed in that, with a U of 3.32 eV on Co.", "The forces are those of the antiferromagnetic state that was calculated, at 0 K. Heat that the spins carry is left out, and so is their scattering of phonons. That scattering would lower the lattice's part, above all where the spins are disordered. In our test at 300 K, MnF₂, MnO and MnTe, and NiO and Fe₂O₃ with a U, came out at 0.7 to 1.4 times their measured conductivities, but Cr₂O₃ at 3.4 times.", "The strongest bonds set the cubic forces' share, which says little of a loosely held atom.", "The carriers' medians are weighted by the heat that each mode carries, and that of the free path needn't be the product of the other two. These medians follow whichever modes still carry the heat, so more scattering can raise them.", "Branches are counted from the lowest at each wavevector.", "The phonons' mesh has 2,057 wavevectors, and a listed mode's share of the heat is that of all its equivalent wavevectors together. The modes nearest Γ also stand for the longer waves that the mesh misses, so their shares, and those of the lowest frequencies, depend on the mesh.", "Tunnelling between branches is in the conductivity, and is left out of the shares of the heat and of the medians.", "The grains' walls are taken to scatter every phonon. The values by axis within one grain have the bulk crystal's tunnelling.", "The heat capacity and the diffusivity too are the vibrations' alone.", "Wavevectors q are in the reciprocal axes of the conventional cell.", "The remaining notes are on the crystal's structure and ground state.", "In our tests on five chlorides and bromides, the gap in r²SCAN with a U was up to 1.5 eV too narrow. We have tested no fluoride, whose gap may be several eV too narrow.", "r²SCAN+U can choose the wrong magnetic order, or give one to a crystal that really has none."], "values": {"conductivity_W_per_m_K": 10, "conductivity_by_axis_W_per_m_K": {"a": 8.6, "b": 8.6, "c": 14}, "isotopically_pure_conductivity_W_per_m_K": 10, "conductivity_in_100_nm_grains_W_per_m_K": 8.2, "conductivity_by_axis_within_one_100_nm_grain_W_per_m_K": {"a": 6.6, "b": 6.6, "c": 11}, "frequency_below_which_heat_is_carried_in_100_nm_grains_cm-1": {"50%": 107, "90%": 231}, "percent_of_heat_by_the_lowest_three_branches_in_100_nm_grains": 55, "lattice_thermal_diffusivity_mm2_per_s": 3.4, "isochoric_heat_capacity_MJ_per_m3_K": 3.03, "heat_carriers": {"median_free_path_nm": 16, "median_speed_km_per_s": 2.9, "median_lifetime_ps": 4.9, "percent_of_heat_capacity_that_carries_half_the_heat": 3.5}, "frequency_below_which_heat_is_carried_cm-1": {"50%": 94, "90%": 207}, "percent_of_heat_by_frequency_cm-1": {"0 to 50": 22, "50 to 100": 33, "100 to 150": 21, "150 to 200": 13, "200 to 250": 4, "250 to 300": 4, "over 300": 3}, "percent_of_heat_by_branch": {"1": 31, "2": 23, "3": 8, "4": 14, "5": 4, "6": 4, "7 to 18": 17}, "modes_that_carry_the_most_heat": [{"branch": 1, "at": "q = (1/11, 0, 1/17)", "equivalent_wavevectors": 8, "frequency_cm-1": 24, "speed_km_per_s": 2.7, "lifetime_ps": 90, "percent_of_heat": 2.3}, {"branch": 1, "at": "q = (1/11, 0, 0)", "equivalent_wavevectors": 4, "frequency_cm-1": 19, "speed_km_per_s": 2.9, "lifetime_ps": 100, "percent_of_heat": 1.9}, {"branch": 2, "at": "q = (1/11, 0, 0)", "equivalent_wavevectors": 4, "frequency_cm-1": 29, "speed_km_per_s": 4.4, "lifetime_ps": 32, "percent_of_heat": 1.3}, {"branch": 2, "at": "q = (1/11, 0, 1/17)", "equivalent_wavevectors": 8, "frequency_cm-1": 34, "speed_km_per_s": 4.0, "lifetime_ps": 23, "percent_of_heat": 1.3}, {"branch": 2, "at": "q = (1/11, 1/11, 1/17)", "equivalent_wavevectors": 8, "frequency_cm-1": 38, "speed_km_per_s": 3.5, "lifetime_ps": 32, "percent_of_heat": 1.3}, {"branch": 1, "at": "q = (2/11, 1/11, 0)", "equivalent_wavevectors": 8, "frequency_cm-1": 36, "speed_km_per_s": 5.5, "lifetime_ps": 15, "percent_of_heat": 1.2}, {"branch": 3, "at": "q = (1/11, 0, 0)", "equivalent_wavevectors": 4, "frequency_cm-1": 34, "speed_km_per_s": 5.2, "lifetime_ps": 20, "percent_of_heat": 1.1}, {"branch": 1, "at": "q = (2/11, 1/11, 1/17)", "equivalent_wavevectors": 16, "frequency_cm-1": 36, "speed_km_per_s": 3.5, "lifetime_ps": 17, "percent_of_heat": 1.1}], "heat_capacity_weighted_anharmonic_linewidth_percent_of_frequency": 2.4, "cubic_forces_at_classical_thermal_displacements_percent_of_harmonic": 21, "four_phonon_percent_of_heat_carrying_phonons_scattering": 13, "tunnelling_percent_of_conductivity": 3}, "structure": {"cell": {"a": 4.69, "c": 3.189}, "sites": [["Co", "2a", 0, 0, 0], ["F", "4f", 0.3043, 0.3043, 0]], "relaxed_in": "r²SCAN+U (U = 2.3 eV on Co)", "starting_structure": "a measured one from the Crystallography Open Database"}, "ground_state": {"method": "r²SCAN+U", "program": "dft", "energy_above_hull_meV_per_atom": 0, "magnetic_order": "antiferromagnetic"}, "notes_on_the_results": {"notes": ["The conductivity would be 18% higher without four-phonon scattering, and unchanged in the relaxation-time approximation.", "Our own correction for the longest sound waves, which phono3py's mesh samples poorly, gives 6% of the conductivity.", "Tunnelling isn't calculated again for the mean values without four-phonon scattering, with one isotope of each element and in grains, but is held at 0.32 W/(m K).", "By the fitted force constants, the lowest optical mode at Γ is 57 cm⁻¹, moving the atoms mostly perpendicular to c, with 100% of its kinetic energy on F; and the lowest mode of the waves that double the cell, at M, is 66 cm⁻¹, moving the atoms mostly perpendicular to c, with 75% of its kinetic energy on Co and 25% on F.", "A separate calculation of its harmonic spectrum, by frozen waves, found no imaginary mode at its own wavevectors."]}, "run_times": {"this_property": ["Drawing of randomly displaced supercells: 2 s on 4 vCPUs (AMD EPYC).", "r²SCAN+U single point, 100 runs (spin-polarised): from 26 s (18 atoms, 16 k-points) to 4.8 min (30 atoms, 12 k-points) on 4 vCPUs (AMD EPYC), summing to 1.8 h.", "r²SCAN+U single point, 12 runs (30 atoms, spin-polarised): from 35 s (18 k-points) to 67 s (3×3×3 k-mesh) on 16 vCPUs (AMD EPYC), summing to 8.4 min.", "PBEsol+U single point, 5 runs (6 atoms, spin-polarised): from 3 s (72 k-points, light settings) to 10 s (512 k-points) on 4 vCPUs, summing to 27 s.", "PBEsol+U search for the lowest filling of the orbitals, 2 runs (6 atoms, 45 k-points, spin-polarised, light settings): 2 to 9 s each on 4 vCPUs.", "PBEsol+U relaxation (6 atoms, 175 k-points, spin-polarised, 5 steps): 9 s on 4 vCPUs (AMD EPYC).", "PBEsol+U single point with band energies, 2 runs (6 atoms, 512 k-points, spin-polarised): 8 s (bands at 55 k-points) and 14 s (bands at 166 k-points) on 4 vCPUs (AMD EPYC).", "PBEsol+U DFPT permittivity and Born charges with their ground state (6 atoms, 175 k-points, spin-polarised): 69 s on 4 vCPUs (AMD EPYC).", "phono3py and FourPhonon, phonon Boltzmann transport with three-phonon scattering and randomly sampled four-phonon processes, after a fit of force constants to given forces (6 atoms, 2,057 three-phonon q-points): 4.4 min on 16 vCPUs (AMD EPYC).", "Together these used 11 vCPU-hours."]}}